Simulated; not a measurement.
{"formula": "La3AsS2", "space_group": "Immm", "property": "Bader charges", "method": {"name": "r²SCAN+rVV10, with Bader's analysis of the density", "program": "our DFT code", "known_error": "In our tests on over 100 crystals, our DFT code's and VASP's mean charges of an element differed by 0.01 e in the median, and by about 0.3 e at most, in perchlorates, where our DFT code's match a calculation with all the electrons."}, "notes": ["A Bader charge is not an oxidation state: in a salt it's usually smaller, and in an alloy it also counts how the atoms share the space.", "Our own script averages the atoms' charges, and gives any maximum of the density on a bond between two like atoms of a non-metal or metalloid to those atoms.", "Electrons between the atoms, as in an electride, count as an atom's unless the density has a maximum there."], "structure": {"cell": {"a": 4.231, "b": 5.976, "c": 12.645}, "sites": [["La", "2a", 0, 0, 0], ["La", "4i", 0, 0, 0.3315], ["As", "2d", 0.5, 0, 0.5], ["S", "4j", 0.5, 0, 0.1655]], "relaxed_in": "r²SCAN+rVV10", "starting_structure": "a calculated one from the Alexandria database"}, "values": {"mean_charges_e": {"La": 1.61, "As": -1.8, "S": -1.52}, "mean_basin_volumes_Å3": {"La": 22.8, "As": 33.6, "S": 29.0}}, "ground_state": {"method": "r²SCAN+rVV10", "program": "our DFT code", "energy_above_hull_meV_per_atom": 0, "magnetic_order": "none"}, "run_times": {"this_property": ["Our DFT code, r²SCAN+rVV10 single point with Bader charges (6 atoms, 540 k-points): 24 s on 4 vCPUs (AMD EPYC)."]}}